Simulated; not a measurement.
{"formula": "C6H3Br3O2", "space_group": "P2_12_12_1", "property": "spin–orbit splittings at the band edges", "method": {"name": "r²SCAN with spin–orbit coupling", "program": "dft", "known_error": "In our tests on 11 semiconductors with no atom heavier than tellurium, r²SCAN's split-off energies were typically 5% under the measured ones (in Carrier and Wei, arXiv:cond-mat/0403409), while its gaps are usually too narrow, and its spin splittings have had only one test against measurement (Sakano et al., arXiv:1205.3005)."}, "notes": ["The bands, and so the gap, were made self-consistent with spin–orbit coupling, with no atom moved.", "Coordinates of k are in the reciprocal axes of the conventional cell.", "The remaining notes are on the crystal's structure and ground state.", "In a crystal of molecules, the gap in r²SCAN+rVV10 was typically 35 to 45% narrower than by G₀W₀ in our tests."], "values": {"r²SCAN_gap_without_the_coupling_eV": 3.35, "r²SCAN_gap_with_the_coupling_eV": 3.34, "valence_top_at": "near k = (0, 0, 0.08)", "conduction_bottom_at": "Γ", "valence_spin_splitting_meV": 8, "valence_spin_splitting_coefficient_α_eV_Å": 0.12, "conduction_spin_splitting_meV": 0, "conduction_spin_splitting_coefficient_α_eV_Å": "under 0.05"}, "structure": {"cell": {"a": 4.037, "b": 12.765, "c": 15.294}, "sites": [["C", "4a", 0.0254, 0.0974, 0.1464], ["C", "4a", 0.0686, 0.077, 0.9912], ["C", "4a", 0.1132, 0.4837, 0.5064], ["C", "4a", 0.1378, 0.1335, 0.0664], ["C", "4a", 0.1561, 0.5046, 0.3477], ["C", "4a", 0.2233, 0.4496, 0.4246], ["H", "4a", 0.1192, 0.4608, 0.6302], ["H", "4a", 0.1255, 0.595, 0.7757], ["H", "4a", 0.2162, 0.7955, 0.5629], ["O", "4a", 0.1842, 0.4251, 0.5767], ["O", "4a", 0.2424, 0.5289, 0.7687], ["Br", "4a", 0.0431, 0.6781, 0.9164], ["Br", "4a", 0.1241, 0.1728, 0.2496], ["Br", "4a", 0.2404, 0.125, 0.8831]], "relaxed_in": "r²SCAN+rVV10", "starting_structure": "a measured one from the Crystallography Open Database"}, "ground_state": {"method": "r²SCAN+rVV10", "program": "dft", "energy_above_hull_meV_per_atom": 230, "magnetic_order": "none"}, "notes_on_the_results": {"notes": ["Without the coupling, neither edge is a threefold level that lies clear of the other bands, so no split-off energy is given.", "Spins at the valence edge: the band's two branches lie 8.0 meV apart. The edge lies 0.034 Å⁻¹ from Γ, where time reversal makes them meet, and 1.9 meV higher than the band there. Near Γ they part by 2αk, with a linear coefficient α of 0.12 eV Å along [0 0 1] and next to nothing across it. The spins keep mostly to one axis, along [0 0 1]. Their component along it makes up 100% of their squared length, with each direction of k weighted by its splitting squared. But the spin–orbit field that splits the branches keeps less to one axis than the spins do, since they follow it more fully along some axes than along others. The field's share, which is the largest α² over the sum of α² along α's three principal axes, is 95%, and counts as the overall share. Rashba's pattern makes up 0% of the spins' squared length, with the same weights.", "Spins at the conduction edge: the band's two branches lie within 1 meV of each other. Near Γ they have no splitting that is linear in k, or one with a coefficient under 0.05 eV Å. The fit gives about 0.015, which is too small to be resolved here."]}, "run_times": {"this_property": ["r²SCAN single point (56 atoms, 12 k-points): 35 s on 4 vCPUs (Intel Xeon).", "r²SCAN single point (56 atoms, 60 k-points): 39 s on 16 vCPUs (Intel Xeon).", "r²SCAN single point with band energies, 2 runs (56 atoms, 12 k-points): 18 s (bands at 4 k-points) and 46 s (bands at 45 k-points) on 16 vCPUs (Intel Xeon).", "r²SCAN+SOC single point with band energies (56 atoms, 12 k-points, with a search for the band edges over many further k-points): 8.2 min on 16 vCPUs (Intel Xeon).", "Together these used 2.7 vCPU-hours."]}}